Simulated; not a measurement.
{"formula": "BaTmFe4O7", "space_group": "P2_1", "property": "effective masses", "method": {"name": "r²SCAN+U without spin–orbit coupling or phonons, as the bare bands' conductivity masses, averaged over each edge's carriers at 300 K", "program": "Our DFT code and BoltzTraP2 26.3.1"}, "notes": ["A carrier's mass is the harmonic mean over directions.", "The distance to the next band is the least at one k-point, among the states within 0.1 eV of the edge.", "A density-of-states mass is that of one band with both spins which would hold as many carriers.", "Real 4f levels, which are left out, can lie within the gap, and then take the place of a band edge.", "The moments are held in their order, which a real crystal may have lost at 300 K. Another order, even of nearly the same energy, can halve or double a heavy mass.", "Values are capped at 50 mₑ. A heavier mass is only rough, and the interpolation's noise can make it far too light.", "These masses can depend strongly on the U, and with the same U two codes differed by a quarter in one of our tests. Real carriers in such a crystal may hop as small polarons, which are left out.", "Coordinates of k are in the reciprocal axes of the conventional cell.", "The remaining notes are on the crystal's structure and ground state.", "Tm is calculated as trivalent, with its 4f electrons held in the core, so their moment and levels are left out. Its PAW file is pslibrary's, regenerated with an added f projector that was set by agreement with VASP.", "Tm's empty 4f level may really lie below the conduction band, and narrow the gap.", "In our tests on oxides, the gap in r²SCAN with a U missed measured ones by 0.5 eV on average, and was about as often too wide as too narrow.", "r²SCAN+U can choose the wrong magnetic order, or give one to a crystal that really has none.", "With a U, an order of the d orbitals can distort a crystal far more than it really does."], "caution": "Some of these results are doubtful; see the notes after them.", "values": {"electron_mass_mₑ": 19, "electron_masses_by_direction_mₑ": {"along b": 9.0, "along [10−1]": 40, "along [101]": "over 50"}, "electron_density_of_states_mass_mₑ": 13, "effective_density_of_conduction_states_at_300_K_per_cm3": 1.2e+21, "conduction_bottom_at": "zone-boundary point k = (0.5, 0, −0.5)", "distance_to_the_next_conduction_band_of_its_spin_eV": 0.0, "distance_to_the_conduction_bottom_of_the_other_spin_eV": 0.16, "hole_mass_mₑ": 33, "hole_masses_by_direction_mₑ": {"along b": 17, "at 12° from a": 44, "at 12° from the normal to the ab plane": "over 50"}, "hole_density_of_states_mass_mₑ": 14, "effective_density_of_valence_states_at_300_K_per_cm3": 1.4e+21, "valence_top_at": "near k = (0.44, 0, 0.3)", "distance_to_the_next_valence_band_of_its_spin_eV": 0.0, "distance_to_the_valence_top_of_the_other_spin_eV": 0.09}, "structure": {"cell": {"a": 6.247, "b": 9.094, "c": 6.261, "beta": 90.95}, "sites": [["Ba", "2a", 0.2317, 0, 0.2645], ["Tm", "2a", 0.2453, 0.2525, 0.7506], ["Fe", "2a", 0.0084, 0.8734, 0.7674], ["Fe", "2a", 0.2473, 0.6267, 0.4969], ["Fe", "2a", 0.2834, 0.6305, 0.9736], ["Fe", "2a", 0.496, 0.8714, 0.7343], ["O", "2a", 0.0294, 0.2425, 0.4625], ["O", "2a", 0.0424, 0.7763, 0.0354], ["O", "2a", 0.2204, 0.494, 0.7417], ["O", "2a", 0.2376, 0.4955, 0.2337], ["O", "2a", 0.2434, 0.0024, 0.7219], ["O", "2a", 0.438, 0.2216, 0.0487], ["O", "2a", 0.4637, 0.7757, 0.4384]], "relaxed_in": "r²SCAN+U (U = 2.5 eV on Fe)", "starting_structure": "a calculated one from the Materials Project"}, "ground_state": {"method": "r²SCAN+U", "program": "our DFT code", "energy_above_hull_meV_per_atom": 36, "magnetic_order_without_4f_moments": "ferrimagnetic", "kind_of_order_is_decided_in_this_method": false}, "notes_on_the_results": {"notes": ["Electrons, whose edge lies at the zone-boundary point k = (0.5, 0, −0.5): 9.00 mₑ along b, 39.8 along [10−1] and 53 along [101], with a harmonic mean of 19.3. Their density-of-states mass, that of one band with both spins which would hold as many carriers as all their valleys do, is 13.2 mₑ. At the edge's own wavevector, the next band of its spin lies 0.04 eV higher. Among the states within 0.1 eV of the edge, that vertical distance falls to zero. The other spin's edge lies about 0.16 eV higher.", "Holes, whose edge lies at a point near k = (0.44, 0, 0.3): 16.8 mₑ along b, 44.4 at 12° from a and 110 at 12° from the normal to the ab plane, with a harmonic mean of 32.9. Their density-of-states mass, that of one band with both spins which would hold as many carriers as all their valleys do, is 14.4 mₑ. At the edge's own wavevector, the next band of its spin lies 0.10 eV lower. Among the states within 0.1 eV of the edge, that vertical distance falls to zero. The other spin's edge lies about 0.09 eV lower.", "HSE06 puts the conduction bottom at Γ, so the electrons' masses may differ from these.", "The remaining notes are on the crystal's structure and ground state.", "The crystal's relaxation began in space group I-4 with 13 atoms in the primitive cell, and didn't keep that symmetry.", "The lowest calculated mixture of competing phases rests on the fitted energy of Fe, with which that metal's compounds are usually off by 0.1 eV for each of its atoms, and seldom by over 0.3. Alloys and other metal-rich compounds of Fe are left out in r²SCAN+U, and one of them might lower the mixture.", "The magnetic order is undecided, since the runs disagree on how the lowest states rank.", "Against the structure on which the magnetic orders were first compared, the lowest one's relaxation strains the crystal by up to 2.7% and shifts atoms by up to 0.19 Å."], "on_the_method": {"known_error": "We have no test on magnets or on bands as narrow as its electrons' and holes', whose masses depend strongly on the functional and the U, and whose real carriers often hop as small polarons."}}, "run_times": {"this_property": ["Our DFT code, r²SCAN+U single point with band energies, 6 runs (26 atoms, 100 k-points, spin-polarised): from 52 s (bands at 1 k-point) to 4.3 min (bands at 320 k-points) on 16 vCPUs (AMD EPYC), summing to 16 min.", "BoltzTraP2, band interpolation and Boltzmann transport (26 atoms, 17 bands, 400 irreducible k-points): 7 s on 4 vCPUs (AMD EPYC).", "Together these used 4.1 vCPU-hours."]}}